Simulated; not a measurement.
{"formula": "BiNi2BP2O10", "space_group": "P2_1/m", "property": "vacancy", "of": {"defect": "P vacancy", "charge": 0}, "method": {"name": "r²SCAN+U (U = 2.4 eV on Ni) supercell, relaxed in a fixed cell", "program": "dft"}, "notes": ["It is in an antiferromagnetic supercell of 128 atoms that repeats every 10.2 Å.", "No start put an electron or a hole on a chosen atom, so a lower state in which one is trapped may have been missed.", "In the compound the chemical potential of P is at most its element's, and wherever it is lower, the vacancy costs less by as much.", "Only the neutral defect was calculated, though in a crystal with a gap a charged one may cost less.", "The values leave out spin–orbit coupling.", "The remaining notes are on the crystal's structure and ground state.", "In our tests on oxides of divalent Mn or Ni, the gap in r²SCAN with a U was mostly too narrow, by up to 1.8 eV.", "r²SCAN+U can choose the wrong magnetic order, or give one to a crystal that really has none."], "structure": {"cell": {"a": 5.052, "b": 11.262, "c": 6.335, "beta": 107.1}, "sites": [["Bi", "2e", 0.2489, 0.25, 0.0566], ["Ni", "4f", 0.1509, 0.6058, 0.6648], ["B", "2e", 0.4377, 0.25, 0.512], ["P", "4f", 0.2937, 0.5645, 0.2144], ["O", "2e", 0.1513, 0.25, 0.3639], ["O", "2e", 0.6258, 0.25, 0.3743], ["O", "4f", 0.0833, 0.5492, 0.3451], ["O", "4f", 0.1463, 0.6253, 0.9922], ["O", "4f", 0.4303, 0.0518, 0.1815], ["O", "4f", 0.4658, 0.1446, 0.6542]], "relaxed_in": "r²SCAN+U (U = 2.4 eV on Ni)", "starting_structure": "a measured one from the Crystallography Open Database"}, "values": {"formation_energy_with_its_atom_put_in_its_element_eV": 12.3, "the_same_with_no_atom_moved_eV": 15.91, "element_as": "black P (space group Cmce; measured enthalpies usually start from red P or else from white P, which lies higher)", "change_of_net_moment_muB": 1.0}, "ground_state": {"method": "r²SCAN+U", "program": "dft", "energy_above_hull_meV_per_atom": 0, "magnetic_order": "antiferromagnetic"}, "notes_on_the_results": {"notes": ["Relaxing moves the nearest atoms: 4 O by between 0.70 Å inwards and 0.28 Å outwards. That counts only the distance from the site, and the whole move is up to 1.32 Å. The distances that shorten by 0.4 Å or more, to under 3.6 Å, are 1 O–O from 2.43 to 1.30 Å, 1 O–O from 2.52 to 1.41 Å, 1 Bi–O from 3.46 to 2.75 Å, 1 Ni–O from 3.21 to 2.73 Å, 1 Ni–O from 4.45 to 3.18 Å, 1 B–O from 3.05 to 2.60 Å and 7 more, which may include new bonds.", "The crystal's gap in r²SCAN+U is 4.09 eV, and the vacancy leaves 6.0 electrons in it, about 0.6 eV above the valence band (from 0.3 to 1.0 eV in this cell), and 1.0 empty states in it, about 2.0 eV above the valence band. Further empty levels lie down to about 0.1 eV under the conduction band, and further filled levels lie up to about 0.3 eV above the valence band.", "A learned potential (PET-OMat) gave DFT its first guess. It also pushed the atoms around this vacancy to look for other minima, and the lowest that it reached in that way led DFT to the form that counts. Such a search can miss a still lower one. Six further starting structures for DFT had a new bond or two between the vacancy's anions. Those gave no clearly lower form. Also relaxed: the same site from a starting structure with bonded anions, 0.45 eV higher (its largest move is O's 0.72 Å, its shortest new contact is O–O at 1.22 Å and its highest filled level lies about 1.0 eV above the valence band); the same site from a starting structure with bonded anions, 0.50 eV higher (its largest move is O's 1.54 Å, its shortest new contact is O–O at 1.35 Å and its highest filled level lies about 1.6 eV above the valence band); the same site from a starting structure with bonded anions, 0.83 eV higher (its largest move is O's 1.18 Å, its shortest new contact is O–O at 1.31 Å and its highest filled level lies about 1.3 eV above the valence band); the same site from a starting structure with bonded anions, 0.86 eV higher; the same site from a starting structure with bonded anions, 1.24 eV higher; the same site from a starting structure with bonded anions, 1.38 eV higher; the same site from the undistorted crystal, 3.01 eV higher."]}, "run_times": {"this_property": ["The learned potential PET-OMat, relaxations of a supercell with a vacancy (127 atoms, 1 defect position): 3.1 min on 16 vCPUs (AMD EPYC).", "r²SCAN+U relaxation in a fixed cell, 9 runs (6 k-points, spin-polarised): from 3.6 min (128 atoms, 8 steps) to 9.2 min (127 atoms, 19 steps) on 16 vCPUs (AMD EPYC), summing to 59 min.", "r²SCAN+U single point, 4 runs (spin-polarised): from 17 s (32 atoms, 24 k-points) to 3.2 min (127 atoms, 12 k-points) on 16 vCPUs (AMD EPYC), summing to 6.8 min.", "Together these used 18 vCPU-hours.", "Its runs, timed or not, include those on the perfect crystal, but not any shared ones behind its element's energy."]}}